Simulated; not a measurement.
{"series": "A free film of polar orthorhombic (Pca2₁) HfO2 with (001) faces, 6 layers of cations thick, at its crystal's own lattice, with 2 × (H2O taken up) on each face of the cell", "what_changes": "what cancels the polarisation's bound charge", "about": "These values are gathered from the members' own records, and the series may have further members that aren't given here. A pair of members is compared in the methods that have both. The methods disagree on it if two put it in opposite orders, each by more than any stated margin, and it's otherwise too close to tell if one is within that margin. Signs are counted likewise. A percentage is null where the mean size is within the margin. Agreement between methods doesn't show that they're right.", "quantities": [{"quantity": "the film's energy over the compound's usual crystal, against free H2O at 0 K, in meV per cation", "methods_and_checks": [{"for": ["nothing"], "about": "Single points, in VASP unless another code is named, on r²SCAN+rVV10 structures that the learned potential PET-MAD searched, at 0 K with static nuclei. One-shot HSE06 is HSE06's energy and levels on r²SCAN+rVV10's orbitals, without self-consistency. r²SCAN+rVV10's adsorption energies of water, with no vibrations, against 10 heats measured on oxides' powders: 39% off on average (our mark is 25%), and 10 are too large in size; the changes between them are 59% off (mark 50%), and 26 of 33 go the right way. This missed our marks. r²SCAN+rVV10's adsorption energies of water and ammonia, with no vibrations, against 6 from thermal desorption off single faces of TiO2 and MgO: 24% off on average (our mark is 25%), and 5 are too large in size; the changes between them are 40% off (mark 50%), and 6 of 6 go the right way. This met our marks. r²SCAN+rVV10's surface energies with water, against 7 measured on powders: 62% off on average (our mark is 25%), and 0 are too large in size; the changes between them are 92% off (mark 50%), and 13 of 17 go the right way. This missed our marks. A search with twice the effort, from another seed, found a lower form, by over 0.02 J/m², in 3 of 34 films with an ending or moved ions that keep their phase. The largest gain was 0.09 J/m², or 8% of their mean surface energy. The records give the forms so found, but a film with no such start may have missed as much."}, {"for": ["1 × (H⁺ taken off on the polarisation's positive face and H⁺ added on its negative one)"], "about": "Single points, in VASP unless another code is named, on r²SCAN+rVV10 structures that the learned potential PET-MAD searched, at 0 K with static nuclei. One-shot HSE06 is HSE06's energy and levels on r²SCAN+rVV10's orbitals, without self-consistency. It hasn't been checked against measurements. A search with twice the effort, from another seed, found a lower form, by over 0.02 J/m², in 3 of 34 films with an ending or moved ions that keep their phase. The largest gain was 0.09 J/m², or 8% of their mean surface energy. The records give the forms so found, but a film with no such start may have missed as much."}], "members": [{"member": "nothing", "note": "It has left its phase, as it was cut, and its middle fits the monoclinic (P2₁/c) crystal. The first empty level of the film lies so near the vacuum's that it may be a state of the vacuum.", "r²SCAN+rVV10": 12.9, "r²SCAN": 7.2, "PBEsol": -3.7, "LDA": -116.2, "one-shot HSE06": 33.6, "HSE06": 31.6}, {"member": "1 × (H⁺ taken off on the polarisation's positive face and H⁺ added on its negative one)", "r²SCAN+rVV10": -4.8, "r²SCAN": 0.2, "PBEsol": -20.0, "LDA": -122.0, "one-shot HSE06": 45.7, "HSE06": 44.9}], "agreement": {"margin": 3.0, "all methods": {"on_each_member's_sign": {"agree": 0, "disagree": 2}, "on_each_pair's_order": {"agree": 0, "disagree": 1}}, "r²SCAN against r²SCAN+rVV10": {"on_each_member's_sign": {"agree": 1, "disagree": 0, "too_close_to_tell": 1}, "on_each_pair's_order": {"agree": 1, "disagree": 0}, "mean_difference": -0.35, "mean_absolute_difference_as_percent_of_the_mean_size": 60.5, "mean_absolute_difference_in_changes_between_members_as_percent_of_their_mean_size": 60.5}, "PBEsol against r²SCAN+rVV10": {"on_each_member's_sign": {"agree": 1, "disagree": 1}, "on_each_pair's_order": {"agree": 1, "disagree": 0}, "mean_difference": -15.9, "mean_absolute_difference_as_percent_of_the_mean_size": 179.7, "mean_absolute_difference_in_changes_between_members_as_percent_of_their_mean_size": 7.9}, "LDA against r²SCAN+rVV10": {"on_each_member's_sign": {"agree": 1, "disagree": 1}, "on_each_pair's_order": {"agree": 1, "disagree": 0}, "mean_difference": -123.0, "mean_absolute_difference_as_percent_of_the_mean_size": 1391.5, "mean_absolute_difference_in_changes_between_members_as_percent_of_their_mean_size": 67.2}, "one-shot HSE06 against r²SCAN+rVV10": {"on_each_member's_sign": {"agree": 1, "disagree": 1}, "on_each_pair's_order": {"agree": 0, "disagree": 1}, "mean_difference": 35.6, "mean_absolute_difference_as_percent_of_the_mean_size": 402.3, "mean_absolute_difference_in_changes_between_members_as_percent_of_their_mean_size": 168.4}, "HSE06 against r²SCAN+rVV10": {"on_each_member's_sign": {"agree": 1, "disagree": 1}, "on_each_pair's_order": {"agree": 0, "disagree": 1}, "mean_difference": 34.2, "mean_absolute_difference_as_percent_of_the_mean_size": 386.4, "mean_absolute_difference_in_changes_between_members_as_percent_of_their_mean_size": 175.1}}}, {"quantity": "the film's gap, in eV", "methods_and_checks": ["Single points, in VASP unless another code is named, on r²SCAN+rVV10 structures that the learned potential PET-MAD searched, at 0 K with static nuclei. One-shot HSE06 is HSE06's energy and levels on r²SCAN+rVV10's orbitals, without self-consistency. The crystals' ionisation energies in HSE06, one-shot or self-consistent, against 9 from photoemission on oxides and GaN: 7% off on average (our mark is 10%), and 3 are too large in size; the changes between them are 71% off (mark 50%), and 24 of 27 go the right way. This missed our marks. A search with twice the effort, from another seed, found a lower form, by over 0.02 J/m², in 3 of 34 films with an ending or moved ions that keep their phase. The largest gain was 0.09 J/m², or 8% of their mean surface energy. The records give the forms so found, but a film with no such start may have missed as much. With hydrogen on the faces, the levels depend on which of several nearly tied arrangements is lowest. In 33 of our first 94 watered films with several forms, those within 0.1 eV of each other differed by over 0.5 eV in the vacuum's step, and by up to 1.9 eV, or 30% of an ionisation energy. One-shot gaps are wider than self-consistent ones by 10% in TiO2, 32% in CeO2, and within 5% of them in our other compounds that had both."], "members": [{"member": "nothing", "note": "It has left its phase, as it was cut, and its middle fits the monoclinic (P2₁/c) crystal. The first empty level of the film lies so near the vacuum's that it may be a state of the vacuum.", "r²SCAN+rVV10": 4.29, "one-shot HSE06": 5.0, "HSE06": 4.93}, {"member": "1 × (H⁺ taken off on the polarisation's positive face and H⁺ added on its negative one)", "r²SCAN+rVV10": 4.63, "one-shot HSE06": 5.38, "HSE06": 5.23}], "agreement": {"margin": 0.05, "all methods": {"on_each_member's_sign": {"agree": 2, "disagree": 0}, "on_each_pair's_order": {"agree": 1, "disagree": 0}}, "one-shot HSE06 against r²SCAN+rVV10": {"on_each_member's_sign": {"agree": 2, "disagree": 0}, "on_each_pair's_order": {"agree": 1, "disagree": 0}, "mean_difference": 0.73, "mean_absolute_difference_as_percent_of_the_mean_size": 16.4, "mean_absolute_difference_in_changes_between_members_as_percent_of_their_mean_size": 11.8}, "HSE06 against r²SCAN+rVV10": {"on_each_member's_sign": {"agree": 2, "disagree": 0}, "on_each_pair's_order": {"agree": 1, "disagree": 0}, "mean_difference": 0.62, "mean_absolute_difference_as_percent_of_the_mean_size": 13.9, "mean_absolute_difference_in_changes_between_members_as_percent_of_their_mean_size": 11.8}}}, {"quantity": "the vacuum's level beside the polarisation's negative face, over that beside its positive one, in eV", "methods_and_checks": ["Single points, in VASP unless another code is named, on r²SCAN+rVV10 structures that the learned potential PET-MAD searched, at 0 K with static nuclei. One-shot HSE06 is HSE06's energy and levels on r²SCAN+rVV10's orbitals, without self-consistency. It hasn't been checked against measurements. A search with twice the effort, from another seed, found a lower form, by over 0.02 J/m², in 3 of 34 films with an ending or moved ions that keep their phase. The largest gain was 0.09 J/m², or 8% of their mean surface energy. The records give the forms so found, but a film with no such start may have missed as much. With hydrogen on the faces, the levels depend on which of several nearly tied arrangements is lowest. In 33 of our first 94 watered films with several forms, those within 0.1 eV of each other differed by over 0.5 eV in the vacuum's step, and by up to 1.9 eV, or 30% of an ionisation energy."], "members": [{"member": "nothing", "note": "It has left its phase, as it was cut, and its middle fits the monoclinic (P2₁/c) crystal. The first empty level of the film lies so near the vacuum's that it may be a state of the vacuum.", "r²SCAN+rVV10": 0.45, "r²SCAN": 0.45, "PBEsol": 0.45, "LDA": 0.45}, {"member": "1 × (H⁺ taken off on the polarisation's positive face and H⁺ added on its negative one)", "r²SCAN+rVV10": -0.74, "r²SCAN": -0.75, "PBEsol": -0.69, "LDA": -0.67}], "agreement": {"margin": 0.05, "all methods": {"on_each_member's_sign": {"agree": 2, "disagree": 0}, "on_each_pair's_order": {"agree": 1, "disagree": 0}}, "r²SCAN against r²SCAN+rVV10": {"on_each_member's_sign": {"agree": 2, "disagree": 0}, "on_each_pair's_order": {"agree": 1, "disagree": 0}, "mean_difference": -0.005, "mean_absolute_difference_as_percent_of_the_mean_size": 0.8, "mean_absolute_difference_in_changes_between_members_as_percent_of_their_mean_size": 0.8}, "PBEsol against r²SCAN+rVV10": {"on_each_member's_sign": {"agree": 2, "disagree": 0}, "on_each_pair's_order": {"agree": 1, "disagree": 0}, "mean_difference": 0.025, "mean_absolute_difference_as_percent_of_the_mean_size": 4.2, "mean_absolute_difference_in_changes_between_members_as_percent_of_their_mean_size": 4.2}, "LDA against r²SCAN+rVV10": {"on_each_member's_sign": {"agree": 2, "disagree": 0}, "on_each_pair's_order": {"agree": 1, "disagree": 0}, "mean_difference": 0.035, "mean_absolute_difference_as_percent_of_the_mean_size": 5.9, "mean_absolute_difference_in_changes_between_members_as_percent_of_their_mean_size": 5.9}}}]}